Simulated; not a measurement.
{"formula": "Mg2Pd4BiSb", "space_group": "R-3m", "property": "plasma frequency and Fermi velocity", "method": {"name": "r²SCAN", "program": "The DFT code and BoltzTraP2 26.3.1", "known_error": "In our tests on 28 metals, its plasma frequencies missed the measured ones by 13% in the median and were mostly too high, most of all in the magnets Fe and FeSn, at 1.7 and 2.6 times the measured."}, "notes": ["BoltzTraP2 interpolated the bands from 396 irreducible k-points. The sums over the Fermi surface are at 300 K, without spin–orbit coupling. The plasma frequency is Drude's, unscreened. All electrons are taken to have one mean free path λ, which isn't calculated. Correlations that make electrons heavier are left out."], "values": {"plasma_frequency_eV": 5.33, "rms_fermi_velocity_1e5_m_per_s": 7.83, "resistivity_times_mean_free_path_1e-16_ohm_m2": 13.6, "lowest_plasma_frequency_eV": 5.32, "highest_plasma_frequency_eV": 5.37, "resistivity_times_mean_free_path_along_best_axis_1e-16_ohm_m2": 13.6, "resistivity_times_mean_free_path_along_worst_axis_1e-16_ohm_m2": 13.7}, "structure": {"cell": {"a": 4.632, "c": 22.917}, "sites": [["Mg", "6c", 0, 0, 0.2499], ["Pd", "6c", 0, 0, 0.1289], ["Pd", "6c", 0, 0, 0.3808], ["Bi", "3a", 0, 0, 0], ["Sb", "3b", 0, 0, 0.5]], "relaxed_in": "r²SCAN", "starting_structure": "a calculated one from the Alexandria database"}, "ground_state": {"method": "r²SCAN", "program": "dft", "energy_above_hull_meV_per_atom": 53, "magnetic_order": "none"}, "notes_on_the_results": {"notes": ["The plasma frequency is 5.32 eV in the ab plane and 5.37 along c, with a root mean square of 5.33. On their own k-mesh, these sums have 0.32 states per eV and atom at the Fermi level.", "The resistivity times λ is 13.6 × 10⁻¹⁶ Ω m² in the ab plane and 13.7 along c, with a harmonic mean of 13.6."]}, "run_times": {"this_property": ["r²SCAN single point with band energies, 2 runs (8 atoms, 392 k-points): 16 s (bands at 58 k-points) and 27 s (bands at 144 k-points) on 4 vCPUs (AMD EPYC).", "r²SCAN single point with band energies, 3 runs (8 atoms, 392 k-points): from 14 s (bands at 320 k-points) to 23 s (bands at 396 k-points) on 16 vCPUs (AMD EPYC), summing to 54 s.", "BoltzTraP2, band interpolation and Boltzmann transport, 3 runs (8 atoms, 4 bands): from 9 s (396 irreducible k-points) to 13 s (58 irreducible k-points) on 4 vCPUs (AMD EPYC), summing to 33 s.", "Together these used 19 vCPU-minutes."]}}